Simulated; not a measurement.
{"formula": "CoMnAsO6", "space_group": "C2/c", "property": "altermagnetism and spin splitting", "method": {"name": "r²SCAN+U (U = 2.3 eV on Co and 1.7 eV on Mn)", "program": "dft", "known_error": "Its classing of a given order agreed with a second analysis for all 137 antiferromagnets in our tests, so it is as sure as the calculated order and structure."}, "notes": ["These values belong to the calculated collinear order, which may well not be the real one, and another order would have others.", "The remaining notes are on the crystal's structure and ground state.", "The crystal's structure is within 0.1 Å of space group P-31c.", "In our tests on oxides, the gap in r²SCAN with a U missed measured ones by 0.5 eV on average, and was about as often too wide as too narrow.", "r²SCAN+U can choose the wrong magnetic order, or give one to a crystal that really has none.", "With a U, an order of the d orbitals can distort a crystal far more than it really does."], "structure": {"cell": {"a": 4.759, "b": 8.341, "c": 8.634, "beta": 90.55}, "sites": [["Co", "4a", 0, 0, 0], ["Mn", "4e", 0, 0.3359, 0.25], ["As", "4e", 0, 0.6687, 0.25], ["O", "8f", 0.1525, 0.494, 0.8672], ["O", "8f", 0.171, 0.1767, 0.8669], ["O", "8f", 0.1829, 0.1746, 0.3659]], "relaxed_in": "r²SCAN+U (U = 2.3 eV on Co and 1.7 eV on Mn)", "starting_structure": "a calculated one from the Alexandria database"}, "values": {"is_altermagnet": false, "largest_spin_moment_within_a_sphere_μB": 3.03, "best_other_order_less_best_altermagnet_meV_per_magnetic_atom": -20}, "ground_state": {"method": "r²SCAN+U", "program": "dft", "energy_above_hull_meV_per_atom": 52, "magnetic_order": "antiferromagnetic", "kind_of_order_is_decided_in_this_method": false}, "notes_on_the_results": {"notes": ["In the calculated order, spins are opposed in all of the Co–Mn pairs at 3.48 Å and in all at 3.51 Å. The real crystal's pattern can be another.", "It isn't an altermagnet, since a translation takes one spin's atoms to the other's, which makes the two spins' bands the same at every k-point. Of the orders that were searched, the best altermagnet lies 20 meV per Co or Mn atom higher. That compares the best order of each sort on the structure and k-points of the search's rougher runs, and so leaves out what each gains by relaxing.", "The remaining notes are on the crystal's structure and ground state.", "The crystal's relaxation began in space group P-31c with 18 atoms in the primitive cell, and didn't keep that symmetry."]}}